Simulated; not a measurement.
{"formula": "LiAgS4O14", "space_group": "P-1", "property": "spin–orbit splittings at the band edges", "method": {"name": "r²SCAN with spin–orbit coupling", "program": "dft", "known_error": "In our tests on 11 semiconductors with no atom heavier than tellurium, r²SCAN's split-off energies were typically 5% under the measured ones (in Carrier and Wei, arXiv:cond-mat/0403409), while its gaps are usually too narrow, and its spin splittings have had only one test against measurement (Sakano et al., arXiv:1205.3005)."}, "notes": ["The bands, and so the gap, were made self-consistent with spin–orbit coupling, with no atom moved.", "The crystal has an inversion, which with time reversal keeps every level twofold, so no band's spins are split.", "Coordinates of k are in the reciprocal axes of the conventional cell.", "The remaining notes are on the crystal's structure and ground state.", "In our tests on oxides and fluorides of Cu or Ag that is beyond divalent, the gap in r²SCAN was typically 45 to 65% narrower than HSE06's, which may itself be too wide."], "structure": {"cell": {"a": 5.386, "b": 6.636, "c": 8.478, "alpha": 107.56, "beta": 90.28, "gamma": 103.1}, "sites": [["Li", "1a", 0, 0, 0], ["Ag", "1g", 0, 0.5, 0.5], ["S", "2i", 0.1478, 0.3247, 0.7668], ["S", "2i", 0.4377, 0.7481, 0.773], ["O", "2i", 0.0568, 0.5829, 0.29], ["O", "2i", 0.0702, 0.2672, 0.9113], ["O", "2i", 0.2385, 0.1783, 0.6336], ["O", "2i", 0.2793, 0.8847, 0.8581], ["O", "2i", 0.2908, 0.1706, 0.2052], ["O", "2i", 0.364, 0.6539, 0.589], ["O", "2i", 0.3884, 0.54, 0.8414]], "relaxed_in": "r²SCAN", "starting_structure": "a guess, made by putting other elements into another crystal's structure, and relaxing or resizing it with learned potentials"}, "values": {"r²SCAN_gap_without_the_coupling_eV": 1.4, "r²SCAN_gap_with_the_coupling_eV": 1.4, "valence_top_at": "near k = (−0.37, 0.42, 0.29)", "conduction_bottom_at": "zone-boundary point k = (0, 0, 0.5)", "valence_spin_splitting_meV": 0, "valence_spin_splitting_coefficient_α_eV_Å": 0, "conduction_spin_splitting_meV": 0, "conduction_spin_splitting_coefficient_α_eV_Å": 0}, "ground_state": {"method": "r²SCAN", "program": "dft", "energy_above_hull_meV_per_atom": 10, "magnetic_order": "none"}, "notes_on_the_results": {"notes": ["Without the coupling, neither edge is a threefold level that lies clear of the other bands, so no split-off energy is given."]}, "run_times": {"this_property": ["r²SCAN+SOC single point with band energies (20 atoms, 40 k-points, with a search for the band edges over many further k-points): 21 s on 16 vCPUs (AMD EPYC)."]}}